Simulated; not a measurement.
{"formula": "Mn3VSe8", "space_group": "R-3m", "property": "band gap", "method": {"name": "HSE06, without phonons or spin–orbit coupling", "program": "dft", "known_error": "In our tests HSE06 left no gap in two magnets that are measured to have one of about 1 eV or more."}, "notes": ["The calculation keeps the crystal's symmetry, so it could miss a gap that needs orbitals or charges to order, or atoms to pair.", "The remaining notes are on the crystal's structure and ground state.", "Without a U, r²SCAN+rVV10 can turn an insulating sulfide or selenide with moments into a metal, as r²SCAN did GaV₄S₈ in our tests, though most such metals had no gap in HSE06 either.", "r²SCAN+rVV10 can give a metal moments that are too large, or that the real one lacks, and can choose the wrong order."], "caution": "Some of these results are doubtful; see the notes after them.", "values": {"band_gap_eV": 0.0}, "structure": {"cell": {"a": 7.033, "c": 18.01}, "sites": [["Mn", "9d", 0.5, 0, 0.5], ["V", "3b", 0, 0, 0.5], ["Se", "6c", 0, 0, 0.2459], ["Se", "18h", 0.1658, 0.8342, 0.0868]], "relaxed_in": "r²SCAN+rVV10", "starting_structure": "a calculated one from the Alexandria database"}, "ground_state": {"method": "r²SCAN+rVV10", "program": "dft", "energy_above_hull_meV_per_atom": 14, "band_gap_eV": 0.0, "magnetic_order": "ferromagnetic"}, "notes_on_the_results": {"notes": ["It isn't counted as a half-metal in HSE06: the minority spin has a gap of 1.26 eV, but the Fermi level lies at or beyond its lower edge.", "HSE06's state is the lower of two that were found with the d or f orbitals filled differently, by 4 meV per atom."]}, "run_times": {"this_property": ["HSE06 single point with band energies, 2 runs (12 atoms, 4×4×4 k-mesh, bands at 6 k-points, spin-polarised): 1.7 to 2.7 min each on 16 vCPUs (AMD EPYC).", "PBEsol+U single point, 5 runs (12 atoms, 2×2×2 k-mesh, spin-polarised): 11 s to 2.4 min each on 4 vCPUs (AMD EPYC), summing to 5.5 min.", "PBEsol+U search for the lowest filling of the orbitals (12 atoms, 2×2×2 k-mesh, spin-polarised, light settings): 2.5 min on 4 vCPUs (AMD EPYC).", "PBEsol+U single point, 3 runs (12 atoms, 2×2×2 k-mesh, spin-polarised): 9 to 14 s each on 4 vCPUs (AMD EPYC), summing to 32 s.", "Together these used 1.7 vCPU-hours."]}}